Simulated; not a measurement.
{"formula": "Zr2TiZn2", "space_group": "Cmmm", "property": "magnetic ordering temperature, exchange couplings and magnons", "method": {"name": "r²SCAN linear response, with a classical Monte Carlo", "program": "The DFT code and UppASD 6.0.2"}, "notes": ["The spins are turned slightly, with all the electrons free to relax, and the energy is mapped on E = −Σ J e·e over pairs of unit vectors, so a positive J favours parallel spins.", "The model leaves out anisotropy, which can hold a collinear order against a small gain.", "The Curie–Weiss temperature is much rougher than an ordering temperature, and can have the wrong sign where couplings compete.", "A coupling's neighbours are the number of such pairs that an atom of its first site has, on average.", "The remaining notes are on the crystal's structure and ground state.", "r²SCAN can give a metal moments that are too large, or that the real one lacks, and can choose the wrong order."], "caution": "Some of these results are doubtful; see the notes after them.", "structure": {"cell": {"a": 4.123, "b": 13.994, "c": 3.261}, "sites": [["Zr", "4i", 0, 0.1174, 0], ["Ti", "2c", 0.5, 0, 0.5], ["Zn", "4j", 0, 0.2998, 0.5]], "relaxed_in": "r²SCAN", "starting_structure": "a calculated one from the Alexandria database"}, "values": {"neel_temperature_K": null, "mean_field_temperature_K": null, "curie_weiss_temperature_K": -95, "model_keeps_the_order": false, "magnon_bandwidth_meV": null, "mean_spins_with_what_they_induce_μB": {"Ti": 1.95}, "chief_couplings": [{"pair": "Ti–Ti", "distance_Å": 3.26, "neighbours": 2, "spins": "opposed", "J_meV": -35.5}, {"pair": "Ti–Ti", "distance_Å": 4.12, "neighbours": 2, "spins": "opposed", "J_meV": -5.0}, {"pair": "Ti–Ti", "distance_Å": 5.26, "neighbours": 4, "spins": "parallel", "J_meV": 7.2}, {"pair": "Ti–Ti", "distance_Å": 7.29, "neighbours": 2, "spins": "parallel", "J_meV": 4.6}, {"pair": "Ti–Ti", "distance_Å": 7.29, "neighbours": 2, "spins": "opposed", "J_meV": 1.3}, {"pair": "Ti–Ti", "distance_Å": 7.72, "neighbours": 4, "spins": "opposed", "J_meV": -3.6}, {"pair": "Ti–Ti", "distance_Å": 7.99, "neighbours": 8, "spins": "half opposed", "J_meV": 2.1}, {"pair": "Ti–Ti", "distance_Å": 8.25, "neighbours": 2, "spins": "parallel", "J_meV": -2.6}]}, "ground_state": {"method": "r²SCAN", "program": "dft", "energy_above_hull_meV_per_atom": 80, "magnetic_order": "antiferromagnetic"}, "notes_on_the_results": {"notes": ["In this calculation it is a metal.", "All of one atom's couplings add up to: Ti +122 meV. In such a sum each counts as positive where it favours this order. The model fades them out between 12 and 24 Å, and each sum is of the faded ones, though the chief couplings are given whole. In the model, parallel spins lie 72 meV per spin above this order, with the structure held.", "Cooled in UppASD, the model ends in a spiral or canted state, 0.29 meV per spin below this order. That gain is 0.5% of the cooled state's energy. In that state the Ti–Ti pairs at 7.99 Å that are opposed in this order have a mean cosine of 0.00, and the Ti–Ti pairs at 7.99 Å that are parallel in this order have a mean cosine of 0.00.", "In a classical Monte Carlo (UppASD) the cooled state orders at 255 K, against 467 K in mean field. Since that state isn't the collinear order that was calculated, neither of its temperatures is given as a value. Couplings from small turns may not hold so far from the calculated order, so they suggest only that turning some spins would lower it. In one direction its order has next to no stiffness, since its layers or chains are hardly coupled or since couplings cancel, and a lone layer or chain of such spins never quite orders. So the Monte Carlo's figure is only an estimate: the temperature at which the order spreads across the finite sample that was simulated, or across one of its layers. Whether and where the real crystal orders would depend on its anisotropy and on quantum fluctuations, which are left out.", "The response is on a k-mesh of 540 points, with a smearing of 0.1 eV.", "A metal's distant couplings converge slowly. In our test on 142 metals of up to 16 atoms, by the force theorem, a k-mesh 1.5 times as fine, with the couplings faded out by 36 Å, changed the mean-field temperature by a median 1%. It changed those stiffnesses and magnon speeds that we would give as values by a median 3%, and one in ten by over 14%, and it reversed the order's stability against small turns in 9 of the metals."]}, "run_times": {"this_property": ["r²SCAN single point (10 atoms, 75 k-points, spin-polarised, light settings): 17 s on 4 vCPUs (Intel Xeon).", "r²SCAN single point with exchange couplings (10 atoms, 540 k-points, spin-polarised): 5.6 min on 16 vCPUs (Intel Xeon).", "UppASD, classical Heisenberg Monte Carlo temperature scan with the model's ground state and spin waves (2 spins and 630 couplings per cell, supercells of some thousands of spins): 9.2 min on 2 vCPUs (AMD EPYC).", "Together these used 1.8 vCPU-hours."]}}